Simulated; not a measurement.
{"formula": "EuZn2Sn2", "space_group": "P4/nmm", "property": "electric field gradients and quadrupole couplings", "method": {"name": "r²SCAN", "program": "dft", "known_error": "In our tests on 74 crystals, none a known magnet or with a U, 83 quadrupole couplings lay typically 10% from the measured ones, but small ones can be far off, and in four salts with nearly degenerate d orbitals Fe's Mössbauer splittings were mostly 1.6 to 3 times too large."}, "notes": ["The gradients are for atoms at rest. Vzz is the tensor's principal value of largest size. A coupling is the size of eQVzz/h, for the isotope's tabulated quadrupole moment Q (Stone, IAEA, INDC(NDS)-0833, 2021). A site's number counts its element's sites in the structure's order.", "Spin–orbit coupling is left out, which can move the gradients at and beside Eu and Sn. In our tests it moved some heavy elements' by next to nothing, and Bi's in Bi₂Se₃ by over half.", "We haven't compared a gradient at Eu with measurement, so the known error doesn't cover it.", "The gradients are those of the magnetic state, whose order, uneven filling of the orbitals or slight distortion can give a site a gradient or an asymmetry that the structure's symmetry forbids. Where it makes a site's atoms differ, the largest is given. An NQR line leaves out the hyperfine field of that order, which would split it.", "The remaining notes are on the crystal's structure and ground state.", "r²SCAN puts Eu's filled 4f levels too high, which narrows the gap of a compound of divalent Eu or closes it, and its volume can be 5% too small.", "r²SCAN can choose the wrong magnetic order in a metal."], "caution": "Some of these results are doubtful; see the notes after them.", "values": {"sites": {"Eu": {"Vzz_1e21_V_per_m2": 3.71, "asymmetry": 0.0, "isotope": "151Eu", "quadrupole_coupling_size_MHz": 80.9, "highest_NQR_line_MHz": 24.3}, "Zn1": {"Vzz_1e21_V_per_m2": -2.79, "asymmetry": 0.0, "Vzz_axis": "along c", "isotope": "67Zn", "quadrupole_coupling_size_MHz": 8.23, "highest_NQR_line_MHz": 2.47}, "Zn2": {"Vzz_1e21_V_per_m2": -2.62, "asymmetry": 0.0, "Vzz_axis": "along c (towards a neighbouring Sn)", "isotope": "67Zn", "quadrupole_coupling_size_MHz": 7.72, "highest_NQR_line_MHz": 2.32}, "Sn1": {"Vzz_1e21_V_per_m2": -17.0, "asymmetry": 0.0}, "Sn2": {"Vzz_1e21_V_per_m2": null}}}, "structure": {"origin_choice": 2, "cell": {"a": 4.601, "c": 11.183}, "sites": [["Eu", "2c", 0.25, 0.25, 0.2449], ["Zn", "2a", 0.75, 0.25, 0], ["Zn", "2c", 0.25, 0.25, 0.637], ["Sn", "2b", 0.75, 0.25, 0.5], ["Sn", "2c", 0.25, 0.25, 0.8675]], "relaxed_in": "r²SCAN", "starting_structure": "a calculated one from the Materials Project"}, "ground_state": {"method": "r²SCAN", "program": "dft", "energy_above_hull_meV_per_atom": 13, "magnetic_order": "antiferromagnetic", "kind_of_order_is_decided_in_this_method": false}, "notes_on_the_results": {"notes": ["In 10²¹ V/m², Vzz comes out as −0.51 (asymmetry 0.00) at Sn2. That isn't given as a value, since it changes much with the k-points.", "At Eu and Sn1, a coarser mesh of k-points may change the gradient by up to a quarter, or by 0.04 × 10²¹ V/m² where it is small.", "The remaining notes are on the crystal's structure and ground state.", "The magnetic order is undecided, since the lowest states are too close to rank with confidence."]}, "run_times": {"this_property": ["r²SCAN single point with electric field gradients, 2 runs (20 atoms, spin-polarised): 46 s (256 k-points) and 60 s (392 k-points) on 16 vCPUs (AMD EPYC)."]}}